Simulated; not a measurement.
{"formula": "HfO2", "space_group": "Pca2_1", "property": "a calculation that gave no result", "of": {"calculation": "a search for hops in a learned potential", "settings": {"ion": "O", "by": "interstitial"}}, "method": {"name": "a search for hops in a learned potential, for the crystal as relaxed in r²SCAN", "program": "UPET 0.3.1, and the DFT code"}, "notes": ["The remaining notes are on the crystal's structure and ground state.", "The gap in r²SCAN is typically 20 to 30% too narrow, by our tests."], "structure": {"cell": {"a": 5.247, "b": 5.03, "c": 5.059}, "sites": [["Hf", "4a", 0.0325, 0.233, 0], ["O", "4a", 0.133, 0.43, 0.3604], ["O", "4a", 0.2321, 0.9612, 0.7499]], "relaxed_in": "r²SCAN", "starting_structure": "a calculated one from the Materials Project"}, "ground_state": {"method": "r²SCAN", "program": "dft", "energy_above_hull_meV_per_atom": 20, "magnetic_order": "none"}, "notes_on_the_results": {"notes": ["No barrier is given for interstitial O, since the search in the learned potential failed to reach the saddle of a hop that may decide the barrier, and a second search, in PET-OMat, gave no sound path either. So DFT had no sound path to calculate. The search ran in the learned potential PET-MAD, in a supercell of 48 atoms that repeats every 8.9 Å, with the crystal's lattice held. The interstitial and its saddles were then relaxed again in a cell of 288 atoms (14.6 Å), whose energies are given. The potential has no notion of charge. The interstitial can rest in several forms. Form A is at (0.11, 0.51, 0.23), with 2 Hf at 2.08 to 2.14 Å and 1 O at 1.46 Å. Form B, which is 0.57 eV higher, is at (0.72, 0.20, 0.22), with 2 Hf at 2.10 Å and 1 O at 1.45 Å. Energies are counted from the interstitial's lowest form. The interstitial's lowest hops are one from form A to form A, in which 2 atoms move together, by 2.28 and 0.78 Å, with its saddle at 1.16 eV in the smaller cell; one from form A to form B, in which 2 atoms move together, by 2.85 and 0.78 Å, at 1.33 eV. A saddle that is given only for the smaller cell couldn't be followed into the larger. Of 40 candidate hops, 2 were followed to a saddle. As the potential relaxes them, without DFT, the hops that it followed to a saddle cross the crystal along c at 1.16 eV, which is at best an upper limit. That figure doesn't count as a value. Halfway along, and roughly relaxed by the potential in the smaller cell, one hop whose saddle wasn't reached lies at 0.40 eV. The search broke down there, so that is no result. Every barrier, place, length and energy here, but the perfect crystal's, comes from structures that the learned potential relaxed and DFT didn't. Fixed settings of the search for hops, unless a run says otherwise: BFGS relaxes the defect's forms to 0.015 eV/Å or for 150 steps, whichever comes first. A band starts with 5 to 9 images between its ends, and has springs of 1 eV/Å² and the improved tangent. FIRE moves it to 0.3 eV/Å or for 25 steps, and then, with its top image climbing and looser limits for the others, to 0.04 eV/Å or for 80 steps. A band that passes a resting place is split there. A top image that hasn't settled is then moved on its own, by BFGS. A hop is given up if its ends relax to other places, if over 0.12 eV/Å is left on its top image, or if an atom jumps over 2.2 Å between images. In a larger cell BFGS relaxes each form and saddle to 0.01 eV/Å or for 110 steps, with a saddle kept from moving along its band. Any band still running 120 minutes into the search is stopped, and so is any relaxation at 180 minutes. Within one search, any second potential only recalculates the energies, with no atom moved, and its figures aren't given here.", "In hindsight, the atoms don't move in step in the hops whose moves are 2.28 and 0.78 Å; and 2.85 and 0.78 Å, though they're said to move together. At the top of each path, at least one of them has under a third of the fastest one's pace, for the length of its move.", "The remaining notes are on the crystal's structure and ground state.", "The crystal lies 20 meV per atom above another structure of this formula, a measured one (COD 1528988) in space group P2_1/c."]}, "run_times": {"this_calculation": ["The learned potential PET-MAD, relaxations and nudged elastic bands for an interstitial's hops (49 atoms, at least 2 paths, minima and saddles relaxed again with 289 atoms): 50 min on 16 vCPUs (AMD EPYC).", "The learned potential PET-OMat, relaxations and nudged elastic bands for an interstitial's hops (49 atoms, at least 9 paths, minima and saddles relaxed again with 289 atoms): 38 min on 16 vCPUs (AMD EPYC).", "Together these used 23 vCPU-hours."]}}